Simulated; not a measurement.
{"capacitor": "A film of tetragonal (P4mm) PbZr₀.₅Ti₀.₅O₃ (001), 17 cation planes thick, ending in PbO, at the polar bulk's lattice, between Ir(001) electrodes", "model": "It's a periodic stack at 0 K, which starts as one domain with abrupt, coherent interfaces, though the search may move their outermost anions. One slab of the electrode joins the film's top to the next image's bottom, which shorts the capacitor. The cell's area is 31.8 Å², each plane has 2 of the film's cations, and the electrodes are strained onto it. The alloy is one ordered arrangement, with the same composition in every layer, so its gap can differ from a random alloy's. All but three planes at each face of the film move sideways as one, so in its middle the octahedra can't tilt, nor the film polarise in its plane. Each electrode is centred on the fourfold axis of a simple perovskite's cell, and the stack is held to whatever symmetry it has.", "method": "Plane-wave PAW DFT in VASP 6.6.1 at 520 eV, with 3 irreducible k-points, Gaussian smearing of 0.15 eV and no spin. For each face the learned potential PET-MAD proposed structures, from the registries that keep a simple perovskite's fourfold axis, at one orientation of the electrode. The whole stack's atoms and its third cell vector were then relaxed in r²SCAN+rVV10, with PET-MAD proposing the steps. Every other method is a single point on that structure. A barrier is the distance from the Fermi level to the film's band edge, extrapolated to its outermost cations along the straight line of the electrostatic potential at its middle's atoms, whose slope is the field. In a polar (001) fluorite that line is fitted with a tail from each face, which falls to 31% a plane, so its field is the one that the middle would have without the faces' distortions. r²SCAN+rVV10's edges are those of a crystal that repeats the film's middle, on a Γ-centred mesh and without spin–orbit coupling. Each other method's edges are those, moved by its difference from r²SCAN+rVV10 in the bulk. r²SCAN+rVV10, PBEsol, LDA and RPBE, whose gaps are too small, are each self-consistent in the whole stack, as is TASK, whose gap is wider. The values with HSE06's edges keep r²SCAN+rVV10's potential and Fermi level in the stack. HSE06's shift of the bulk's edges is calculated with the PAW file Pb_d, and everything else with Pb_d_GW. The polarisation is the Berry phase of the crystal that repeats the middle, and the displacement field adds the electrons' response to the film's field, by PBEsol's optical permittivity. A layer's offset is null where it lacks a fifth or more of the bulk's anions. A contact is a pair within 1.2 times the sum of its covalent radii, and isn't a bond where anions lie between two metals.", "known_errors": "These ideal interfaces miss our marks against measured ones, which are rough, oxidised and full of defects. Our 52 barriers with HSE06's edges are a mean of 0.6 eV (28%) off, counting three that we couldn't calculate as wholly wrong, and their changes between electrodes 0.47 eV (94%), with 71% of signs right. In GaN the Fermi level always came out too near the valence band, by up to 1.2 eV. In our own tests, HSE06 in the whole stack differed from its edges alone by a mean of 0.15 eV, and by up to 0.7 (25%). An electrode twice as thick moved two stacks' barriers by up to 0.07 eV (3%), and Quantum ESPRESSO matched VASP's PBEsol barriers to a mean of 0.01 eV (under 1%). The barriers' changes on switching also miss our mark. Eight are a mean of 0.7 eV (130%) from measured ones, which is worse than guessing no change. SrRuO₃'s screening length on BaTiO₃ is 2.1 and 3.4 times two measured ones. An electrode twice as thick moved two stacks' changes by 0.05 eV (14 and 10%). Faces of nearly the same energy can have very different barriers, and the search can miss a lower one. Between HfO₂, Hf₀.₅Zr₀.₅O₂ and ZrO₂ on one electrode, beyond the usual shift between those films, 30% of the barriers differed by over 0.25 eV (14% of their mean), and the worst by 2.5 eV, which can reverse the change on switching. So such a difference may come from the face that was found, and not from the film or electrode.", "numerical_checks": "The relaxation took 7 DFT points, and left a largest force of 0.028 eV/Å. A single point with spin ended with no moment over 0.05 µB. A finer k-mesh moves PBEsol's barriers by up to 0.023 eV (1.0% of its gap), and the voltage across the film from 0.068 to 0.079 V (by 16%).", "the_film's_bulk": {"lattice": "stress-free", "atoms_in_its_cell": 10, "that_cell's_r²SCAN+rVV10_edges_A": [5.64, 5.64, 4.257], "angles_deg": [90.0, 90.0, 90.0], "gaps_eV": {"r²SCAN+rVV10": 2.8, "PBEsol": 2.39, "LDA": 2.34, "RPBE": 2.49, "TASK": 3.41, "HSE06": 3.51}, "the_polar_phase's_r²SCAN+rVV10_polarisation_across_the_film_uC_per_cm2": 84.5, "its_PBEsol_optical_permittivity": 6.25}, "the_electrodes": {"crystal": "fcc Ir", "face": "Ir(001)", "r²SCAN+rVV10_bulk_a_b_c_A": [3.847, 3.847, 3.847], "principal_strains_to_fit_the_film_percent": [3.7, 3.7], "atomic_planes": 5, "atoms_in_its_first_plane": {"Ir": 4}}, "on_switching": {"about": "The downward state is the upward one inverted. Each electrode keeps one registry in both polarities, but its bonding can change. Symmetry holds its faces, which may be at a saddle point. The effective screening length is ε₀ times the barrier's change over the displacement field's, and is negative where that bonding outweighs the imperfect screening.", "either_electrode": {"electron_barrier_with_the_polarisation_pointing_away_less_towards_it_eV": {"r²SCAN+rVV10": -0.11, "PBEsol": -0.07, "LDA": -0.04, "RPBE": -0.07, "TASK": -0.08, "the_methods_agree_in_sign": "too close to tell", "PBEsol_on_a_finer_k-mesh": -0.08}, "r²SCAN+rVV10_effective_screening_length_A": -0.006}}, "polarised_upwards": {"outcome": "It stays polar, with 102% of the bulk's polarisation across its middle.", "between_the_outermost_cation_planes_A": 34.0, "barriers_at_the_bottom_and_top_eV": {"HSE06's edges on r²SCAN+rVV10's line-up": {"for_electrons": [1.7, 1.81], "for_holes": [1.81, 1.7]}, "r²SCAN+rVV10": {"for_electrons": [1.4, 1.51], "for_holes": [1.4, 1.29]}, "PBEsol": {"for_electrons": [1.17, 1.24], "for_holes": [1.22, 1.15]}, "LDA": {"for_electrons": [1.13, 1.17], "for_holes": [1.21, 1.17]}, "RPBE": {"for_electrons": [1.22, 1.28], "for_holes": [1.27, 1.2]}, "TASK": {"for_electrons": [1.67, 1.76], "for_holes": [1.73, 1.65]}, "PBEsol_on_a_finer_k-mesh": {"for_electrons": [1.19, 1.27], "for_holes": [1.2, 1.12]}}, "upward_field_in_the_film_MV_per_cm": {"r²SCAN+rVV10": 0.3, "PBEsol": 0.2, "LDA": 0.1, "RPBE": 0.2, "TASK": 0.2}, "r²SCAN+rVV10_in_the_middle": {"upward_polarisation_of_its_structure_at_no_field_uC_per_cm2": 85.9, "upward_displacement_field_uC_per_cm2": 86.1, "strain_across_the_film_percent": 0.3}, "r²SCAN+rVV10_cation_planes_from_the_bottom": {"height_A": [0.0, 1.85, 4.2, 6.11, 8.47, 10.38, 12.74, 14.65, 17.01, 18.92, 21.28, 23.19, 25.54, 27.45, 29.8, 31.72, 34.0], "cations'_offset_above_their_layer's_anions_A": [0.57, 0.34, 0.49, 0.36, 0.49, 0.37, 0.49, 0.37, 0.49, 0.37, 0.49, 0.37, 0.49, 0.37, 0.48, 0.38, 0.4], "that_offset_in_the_bulk_A": [0.48, 0.36, 0.48, 0.36, 0.48, 0.36, 0.48, 0.36, 0.48, 0.36, 0.48, 0.36, 0.48, 0.36, 0.48, 0.36, 0.48], "states_at_the_Fermi_level_per_eV_and_cation": [0.13, 0.017, 0.0057, 0.00061, 0.00028, 1.7e-05, 2.2e-05, 1.3e-06, 2.3e-06, 2.6e-06, 6.8e-06, 4.5e-05, 9.5e-05, 0.00092, 0.0022, 0.019, 0.082], "cations'_mean_Bader_charge_e": [1.38, 2.44, 1.4, 2.45, 1.4, 2.45, 1.4, 2.45, 1.4, 2.45, 1.4, 2.45, 1.4, 2.45, 1.4, 2.45, 1.04]}, "r²SCAN+rVV10_interfaces": {"bottom": {"outermost_cations_to_the_electrode's_first_plane_A": 2.61, "that_plane's_buckling_A": 0.19, "outermost_non-metals'_heights_beyond_those_cations_A": {"O": [0.51, 0.63]}, "contacts_from_the_film_to_the_electrode": [{"pair": "O–Ir", "per_nm2": 6.3, "shortest_and_mean_A": [1.9, 1.95]}, {"pair": "Pb–Ir", "per_nm2": 6.3, "shortest_and_mean_A": [2.7, 2.7]}], "Bader_charge_of_the_electrode's_nearer_half_e_per_nm2": 1.27, "outermost_non-metals'_mean_Bader_charges_e": {"O": -1.08}, "search": "Of 8 structures relaxed on PET-MAD, no other was distinct and low enough to try in DFT."}, "top": {"outermost_cations_to_the_electrode's_first_plane_A": 2.64, "that_plane's_buckling_A": 0.09, "outermost_non-metals'_heights_beyond_those_cations_A": {"O": [-0.5, -0.29]}, "contacts_from_the_film_to_the_electrode": [{"pair": "Pb–Ir", "per_nm2": 6.3, "shortest_and_mean_A": [2.68, 2.68]}], "Bader_charge_of_the_electrode's_nearer_half_e_per_nm2": -1.43, "outermost_non-metals'_mean_Bader_charges_e": {"O": -1.21}, "search": "Of 8 structures relaxed on PET-MAD, no other was distinct and low enough to try in DFT."}}, "r²SCAN+rVV10_structure": {"formula": "O50Pb18Ti8Zr8Ir20", "cell_A": [[5.64, 0.0, 0.0], [0.0, 5.64, 0.0], [0.0, 0.0, 46.576]], "only_these_atoms_are_printed": "those from 0.7 Å inside the outermost cations' planes to 3.7 Å outside", "atoms_x_y_z_A": "Ir 0.00 0.00 -2.70; Ir 2.82 2.82 -2.70; Ir 0.00 2.82 -2.54; Ir 2.82 0.00 -2.50; O 0.00 2.82 -0.63; O 2.82 0.00 -0.51; Pb 0.00 0.00 0.00; Pb 2.82 2.82 0.00; O 0.00 2.82 33.50; O 2.82 0.00 33.71; Pb 0.00 0.00 34.00; Pb 2.82 2.82 34.00; Ir 2.82 0.00 36.58; Ir 0.00 2.82 36.62; Ir 0.00 0.00 36.68; Ir 2.82 2.82 36.68"}}, "run_times": ["r²SCAN+rVV10 relaxation of the film's bulk crystal in VASP (10 atoms): 1,257 s on 32 vCPUs (AMD EPYC).", "r²SCAN+rVV10, PBEsol, LDA, RPBE, TASK band edges of the film's bulk crystal in VASP (10 atoms): 85 s on 32 vCPUs (Intel Xeon).", "r²SCAN+rVV10, HSE06 band edges of the film's bulk crystal in VASP (10 atoms): 693 s on 32 vCPUs (Intel Xeon).", "r²SCAN+rVV10 Berry phases and PBEsol optical permittivity of the film's bulk crystal in VASP (10 atoms): 936 s on 32 vCPUs (AMD EPYC).", "r²SCAN+rVV10 relaxation of an electrode's bulk crystal in VASP (4 atoms): 359 s on 16 vCPUs (AMD EPYC).", "search for an interface's structure with the learned potential PET-MAD, 2 runs (54 atoms): 33 to 34 s each on 8 vCPUs (AMD EPYC).", "first relaxation of a capacitor with the learned potential PET-MAD (104 atoms): 16 s on 8 vCPUs (AMD EPYC).", "r²SCAN+rVV10 relaxation of a capacitor in VASP, with steps from PET-MAD (104 atoms): 8,911 s on 32 vCPUs (AMD EPYC).", "r²SCAN+rVV10 single point of a capacitor in VASP, with Bader charges by critic2 (104 atoms): 909 s on 32 vCPUs (Intel Xeon).", "PBEsol, LDA, RPBE single points of a capacitor in VASP (104 atoms): 809 s on 32 vCPUs (Intel Xeon).", "PBEsol single point of a capacitor in VASP (104 atoms): 857 s on 32 vCPUs (AMD EPYC).", "r²SCAN+rVV10 single point of a capacitor with spin in VASP (104 atoms): 3,428 s on 32 vCPUs (AMD EPYC).", "TASK single point of a capacitor in VASP (104 atoms): 1,186 s on 32 vCPUs (AMD EPYC).", "r²SCAN+rVV10 band edges and Berry phase of a crystal that repeats the film's middle in VASP (10 atoms): 90 s on 32 vCPUs (Intel Xeon)."]}